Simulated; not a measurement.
{"formula": "Zr2NiSb2", "space_group": "P6_3/mmc", "property": "relaxed structure and formation energy", "method": {"name": "r²SCAN", "program": "dft", "known_error": "On compounds other than oxides and halides in our tests, it missed measured formation enthalpies by 0.06 eV per atom and volumes by 1.6% on average. Its competing phases and elements may have used any of our builds. Put on one zero, their energies agreed within 0.13 meV per atom in nine of ten, but about one magnetic run in fifty ended in another state."}, "notes": ["A learned potential took the relaxation's first steps, and DFT finished it. No distortion of lower symmetry was looked for, except any that an order of spins or orbitals brings, so the crystal may be unstable against one.", "The values with spin–orbit coupling rest on a further run, with no atom moved. All the others leave it out.", "The hull is built from a list of measured and predicted phases of these elements, in the same method. Most of those were relaxed by a learned potential and then loosely by DFT, which in a few left the potential's cell as it was.", "In our tests the cohesive energies of 22 transition metals missed by 0.4 eV per atom on average, and a compound carries its elements' errors in proportion.", "The states at the Fermi level are averaged over about 0.1 eV.", "A label such as Sb1 counts that element's sites, in the structure's order.", "The formation energy is relative to ω-Zr (lower in r²SCAN than its usual form), ferromagnetic fcc Ni and rhombohedral Sb.", "Our list of phases has no other structure of this formula, so none was compared."], "values": {"formation_energy_eV_per_atom": -0.696, "energy_above_hull_meV_per_atom": 78, "cohesive_energy_eV_per_atom": 4.92, "band_gap_eV": 0.0, "states_at_fermi_level_per_eV_per_atom": 0.22, "unenhanced_sommerfeld_coefficient_mJ_per_K2_per_mol_of_atoms": 0.52, "density_g_per_cm3": 7.76, "volume_Å3_per_atom": 20.75, "magnetic_order": "none", "formation_energy_with_spin_orbit_eV_per_atom": -0.695, "band_gap_with_spin_orbit_eV": 0.0, "states_at_fermi_level_with_spin_orbit_per_eV_per_atom": 0.22, "dimensions_of_bonding": 3, "is_polar": false, "nearest_neighbours_Å": {"Ni–Sb": 2.44, "Zr–Sb": 2.9}, "neighbours": {"Zr": "6 Sb (3 at 2.90 and 3 at 3.02 Å), 3 Ni at 3.02 Å and 1 Zr at 3.56 Å", "Ni": "5 Sb (3 at 2.44 and 2 at 3.34 Å) and 6 Zr at 3.02 Å", "Sb1": "6 Zr at 2.90 Å and 2 Ni at 3.34 Å", "Sb2": "3 Ni at 2.44 Å and 6 Zr at 3.02 Å"}, "lowest_mixture_of_other_formulas": [{"formula": "Zr3Ni4Sb4", "space_group": "I-42m", "share_of_atoms": 0.55, "formation_energy_eV_per_atom": -0.731, "structure_is_from": "OQMD"}, {"formula": "Zr10Sb7", "space_group": "P-31m", "share_of_atoms": 0.283, "formation_energy_eV_per_atom": -0.831, "structure_is_from": "our own calculations"}, {"formula": "ZrSb", "space_group": "Cmcm", "share_of_atoms": 0.167, "formation_energy_eV_per_atom": -0.814, "structure_is_from": "the Materials Project"}], "energy_above_that_mixture_meV_per_atom": 78}, "structure": {"cell": {"a": 4.233, "c": 13.369}, "sites": [["Zr", "4f", "1/3", "2/3", 0.617], ["Ni", "2b", 0, 0, 0.25], ["Sb", "2a", 0, 0, 0], ["Sb", "2c", "1/3", "2/3", 0.25]], "relaxed_in": "r²SCAN", "before_relaxation": {"source": "a calculated one from the Alexandria database", "space_group": "P6_3/mmc", "cell": {"a": 4.274, "c": 13.265}, "sites": [["Zr", "4f", "1/3", "2/3", 0.616], ["Ni", "2b", 0, 0, 0.25], ["Sb", "2a", 0, 0, 0], ["Sb", "2c", "1/3", "2/3", 0.25]]}}, "notes_on_the_results": {"notes": ["The relaxed crystal is itself among the listed phases, one built by analogy with a form of Zr₂NiAs₂.", "No lower state came from starting with parallel spins.", "It has no gap, as the valence and conduction bands overlap, by at least 0.40 eV.", "With spin–orbit coupling it has no gap, as the valence and conduction bands overlap by at least 0.30 eV. Without it there is none, as they overlap by at least 0.40 eV. The two overlaps come from different k-points, so a change in them needn't all be the coupling's."]}, "run_times": {"relaxation_and_ground_state": ["The learned potential PET-OMat, first guess at the structure, which DFT may not use (10 atoms): 13 s on 4 vCPUs (Intel Xeon).", "r²SCAN single point, 5 runs (10 atoms): from 8 s (243 k-points, light settings) to 17 s (576 k-points) on 4 vCPUs (AMD EPYC), summing to 63 s.", "r²SCAN relaxation (10 atoms, 243 k-points, 4 steps): 8 s on 16 vCPUs (AMD EPYC).", "r²SCAN single point with band energies, 2 runs (10 atoms, 243 k-points): 9 s (bands at 108 k-points) and 11 s (bands at 308 k-points) on 16 vCPUs (AMD EPYC).", "r²SCAN single point with band energies, 2 runs (10 atoms, 243 k-points): 10 s (bands at 18 k-points) and 13 s (bands at 36 k-points) on 4 vCPUs (AMD EPYC).", "r²SCAN single point with density of states (10 atoms, 147 k-points, 1,176-point k-mesh for the density of states): 16 s on 4 vCPUs (AMD EPYC).", "r²SCAN+SOC single point with density of states (10 atoms, 147 k-points, 1,176-point k-mesh for the density of states): 24 s on 16 vCPUs (AMD EPYC).", "r²SCAN+SOC single point with band energies (10 atoms, 147 k-points, bands at 10 k-points): 11 s on 16 vCPUs (AMD EPYC).", "Together these used 24 vCPU-minutes."]}}